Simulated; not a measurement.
{"material": "Nb₃Au on 4H-SiC(000-1)", "family": "contacts to silicon carbide", "design": {"semiconductor": "4H-SiC", "face": "(000-1)", "contact": "Nb3Au"}, "name": "Nb₃Au on 4H-SiC(000-1)", "semiconductor": "4H-SiC", "semiconductor_face": "(000-1)", "contact": "Nb3Au", "contact_structure": "relaxed from COD 1510254", "contact_space_group": "Pm-3n", "spin": "none, so any magnetic order is left out", "terminating_element": null, "segregated_element": null, "method": "Periodic cells of alternating semiconductor and contact, each with two interfaces and its own orientation of the contact, which takes the strain. The learned potential PET-MAD chose each cell's endings and arrangement. Our DFT code then relaxed all but the semiconductor's middle in r²SCAN (PAW, 480 eV). A barrier joins r²SCAN's Fermi level to the bulk's HSE06 band edges through the electrostatic potential in that middle, with spin–orbit coupling in the valence edge. It is the named face's, and the interface energy is the mean of that face's and the opposite one's. The interface energy is against the bulk semiconductor and the strained contact, whose strain energy is the learned potential's, at the chemical potentials given, which are in the middle of any range that is left free, and against the pure element for any added atoms. That with no reservoir has each cell at the potentials that favour it least, of those that the two crystals allow. A relaxation has settled once its forces are under 0.12 eV/Å and the next step promises under 0.03 eV, or once they are under 0.35 eV/Å and two steps have gained under 0.03 eV.", "check_against_measurements": {"summary": "This method failed its comparison with measurements on such contacts. Against 8 published barriers of cleanly laid or reacted contacts on bare 6H-SiC, it was 0.39 eV off (root mean square), and 0.18 eV too high on average. Seven more, on oxygen-covered 3C-SiC, were 0.71 eV too low. Over all 15, the difference between two contacts was 0.51 eV off, which is worse than the 0.41 eV of predicting none, and had the right sign in only 12 of 23 pairs that differ by 0.2 eV or more. Most compounds, and interface energies, are unchecked. The calculated gaps are 0.11 to 0.14 eV under the measured ones in Hara's thesis (Kyoto University). So these values are this method's, and aren't known to be a real contact's.", "properties": {}}, "notes": ["on this polar face the barrier is rough, as the potential's slope in the semiconductor's middle is followed in a straight line to the face", "every interface is clean and at 0 K; the search lets the outer 3 to 4 Å of each crystal mix, which for a reactive metal can take up most or all of the contact, as that may be only 11 Å thick", "the search is short and can miss the lowest arrangement, and the barriers have no image lowering or band bending", "the k-mesh is shifted to leave out the zone's centre, so states at a band's very edge aren't sampled; a negative barrier means that the Fermi level lies in the band, and its size is rough", "VASP supplied the band edges' small steps from the k-mesh to the true extrema, and the spin–orbit shift", "the search could add or remove outer atoms, so the element that meets the contact needn't be the one that usually ends this face"], "caution": "Some of these results are doubtful; see the notes after them.", "electron_barrier_eV": 1.27, "hole_barrier_eV": 1.87, "hse06_band_gap_eV": 3.14, "interface_energy_J_per_m2": 1.55, "interface_energy_with_no_reservoir_J_per_m2": 1.95, "values_are": "means over the cells", "cells_without_a_result": 0, "barrier_standard_error_eV": 0.27, "barrier_standard_error_is": "from the 0.27 eV by which such a contact's cells usually scatter", "chemical_potentials_against_the_elements_eV": {"Si": -0.36, "C": -0.36, "Nb": -0.09, "Au": -0.26}, "cells": [{"contact_face": "(210)", "contact_strains_percent": [5.5, 2.1], "area_angstrom2": 65.5, "formula": "C64Au11Nb38Si72", "electron_barrier_eV": 1.27, "hole_barrier_eV": 1.87, "interface_energy_J_per_m2": 1.55, "rough_electron_barrier_at_the_opposite_face_eV": 0.9, "k_mesh": [6, 2, 1], "largest_force_eV_per_angstrom": 0.085, "relaxation_settled": true, "thickest_mixed_layer_angstrom": 1.5, "contact_atoms": 49, "contact_atoms_over_3.6_angstrom_from_the_semiconductors": 31, "structure_from_the_learned_potential": {"lattice_angstrom": [[4.614, 2.664, 0.0], [-6.152, 10.655, 0.0], [2.053, 0.339, 35.729]], "species": ["Nb", "Nb", "Nb", "Nb", "Au", "Nb", "Au", "Nb", "Au", "Nb", "Nb", "Nb", "Nb", "Nb", "Nb", "Si", "Si", "Si", "Si", "Si", "Si", "Si", "Si", "C", "C", "C", "C", "C", "C", "C", "C", "Si", "Si", "Si", "Si", "Si", "Si", "Si", "Si", "C", "C", "C", "C", "C", "C", "C", "C", "Si", "Si", "Si", "Si", "Si", "Si", "Si", "Si", "C", "C", "C", "C", "C", "C", "C", "C", "Si", "Si", "Si", "Si", "Si", "Si", "Si", "Si", "C", "C", "C", "C", "C", "C", "C", "C", "Si", "Si", "Si", "Si", "Si", "Si", "Si", "Si", "C", "C", "C", "C", "C", "C", "C", "C", "Si", "Si", "Si", "Si", "Si", "Si", "Si", "Si", "C", "C", "C", "C", "C", "C", "C", "C", "Si", "Si", "Si", "Si", "Si", "Si", "Si", "Si", "C", "C", "C", "C", "C", "C", "C", "C", "Si", "Si", "Si", "Si", "Si", "Si", "Si", "Si", "C", "C", "C", "C", "C", "C", "C", "C", "Nb", "Si", "Si", "Si", "Si", "Si", "Si", "Si", "Si", "Nb", "Nb", "Nb", "Nb", "Nb", "Au", "Nb", "Au", "Nb", "Nb", "Nb", "Au", "Nb", "Nb", "Nb", "Au", "Nb", "Nb", "Nb", "Au", "Nb", "Nb", "Nb", "Au", "Nb", "Nb", "Nb", "Au", "Nb", "Nb", "Nb", "Au", "Nb"], "cartesian_positions_angstrom": [[-0.098, 2.272, -14.964], [2.213, 3.597, -14.888], [-0.317, 5.63, -14.815], [-3.279, 10.901, -14.779], [-1.7, 8.23, -14.851], [-3.33, 5.783, -14.557], [-5.951, 10.354, -14.251], [1.76, 6.251, -12.71], [0.193, 3.806, -12.742], [-3.27, 8.824, -12.585], [-1.476, 6.266, -12.424], [-0.129, 8.88, -12.413], [3.192, 3.613, -12.311], [1.617, 1.055, -12.34], [-1.615, 11.462, -12.253], [1.542, 7.961, -10.436], [0.042, 5.313, -10.412], [-1.578, 7.988, -10.384], [-1.503, 2.723, -10.388], [-0.004, 10.63, -10.346], [1.527, 2.72, -10.345], [0.007, 0.02, -10.333], [-3.114, 10.62, -10.34], [-1.535, 6.202, -9.811], [-0.008, 8.848, -9.795], [1.548, 6.218, -9.775], [3.083, 3.592, -9.757], [-1.554, 11.531, -9.765], [1.542, 0.913, -9.752], [-3.1, 8.858, -9.744], [0.007, 3.58, -9.702], [-1.535, 6.206, -7.897], [0.0, 8.865, -7.886], [1.542, 6.218, -7.873], [3.078, 3.572, -7.864], [-1.543, 11.544, -7.866], [1.54, 0.904, -7.855], [-3.082, 8.873, -7.852], [0.003, 3.565, -7.835], [-3.077, 7.093, -7.274], [-0.005, 7.098, -7.272], [-1.536, 9.763, -7.268], [-4.618, 9.772, -7.261], [3.079, 1.787, -7.257], [-1.544, 4.448, -7.252], [1.544, 4.451, -7.244], [0.004, 1.782, -7.243], [-3.074, 12.436, -5.349], [0.001, 1.779, -5.343], [-1.536, 9.766, -5.354], [-4.614, 9.77, -5.35], [-0.003, 7.102, -5.359], [-3.075, 7.099, -5.358], [1.541, 4.446, -5.344], [-1.542, 4.445, -5.349], [-1.537, 11.543, -4.729], [1.54, 0.89, -4.726], [0.0, 8.878, -4.732], [-3.076, 8.878, -4.734], [1.535, 6.22, -4.725], [-1.539, 6.218, -4.727], [3.077, 3.554, -4.722], [-0.001, 3.556, -4.725], [-1.538, 11.543, -2.832], [1.538, 0.888, -2.832], [0.0, 8.879, -2.832], [-3.076, 8.879, -2.832], [1.538, 6.215, -2.832], [-1.538, 6.215, -2.832], [3.076, 3.552, -2.832], [0.0, 3.552, -2.832], [0.0, 10.655, -2.209], [-3.076, 10.655, -2.209], [-3.076, 5.327, -2.209], [-1.538, 7.991, -2.209], [-1.538, 2.664, -2.209], [0.0, 5.327, -2.209], [0.0, 0.0, -2.209], [1.538, 2.664, -2.209], [0.0, 10.655, -0.315], [-3.076, 10.655, -0.315], [-3.076, 5.327, -0.315], [-1.538, 7.991, -0.315], [-1.538, 2.664, -0.315], [0.0, 5.327, -0.315], [0.0, 0.0, -0.315], [1.538, 2.664, -0.315], [-1.538, 11.543, 0.315], [1.538, 0.888, 0.315], [0.0, 8.879, 0.315], [-3.076, 8.879, 0.315], [1.538, 6.215, 0.315], [-1.538, 6.215, 0.315], [3.076, 3.552, 0.315], [0.0, 3.552, 0.315], [-1.538, 11.543, 2.203], [1.538, 0.888, 2.203], [0.0, 8.879, 2.203], [-3.076, 8.879, 2.203], [1.538, 6.215, 2.203], [-1.538, 6.215, 2.203], [3.076, 3.552, 2.203], [0.0, 3.552, 2.203], [-3.076, 12.431, 2.826], [0.0, 1.776, 2.826], [-1.538, 9.767, 2.826], [-4.614, 9.767, 2.826], [0.0, 7.103, 2.826], [-3.076, 7.103, 2.826], [1.538, 4.44, 2.826], [-1.538, 4.44, 2.826], [-3.079, 12.428, 4.717], [-0.011, 1.773, 4.712], [-1.538, 9.753, 4.733], [-4.598, 9.76, 4.718], [0.002, 7.115, 4.714], [-3.081, 7.108, 4.725], [1.534, 4.44, 4.722], [-1.532, 4.444, 4.707], [-1.526, 11.548, 5.323], [1.517, 0.892, 5.34], [0.006, 8.878, 5.392], [-3.073, 8.865, 5.397], [1.546, 6.228, 5.329], [-1.537, 6.222, 5.323], [3.07, 3.544, 5.372], [-0.003, 3.538, 5.36], [-1.529, 6.227, 7.187], [-1.539, 11.501, 7.189], [1.546, 6.243, 7.2], [-4.647, 11.496, 7.215], [-0.016, 3.534, 7.249], [3.049, 3.558, 7.26], [0.023, 8.87, 7.307], [-3.067, 8.887, 7.336], [0.017, 5.335, 7.749], [-3.08, 10.671, 7.766], [3.039, 5.322, 7.865], [-3.018, 5.336, 7.897], [-1.506, 7.965, 7.923], [-0.029, 10.653, 7.921], [-1.581, 13.28, 7.913], [1.522, 2.637, 7.928], [-3.161, 12.02, 9.51], [0.042, 5.456, 9.603], [2.644, 5.328, 9.73], [-1.37, 7.572, 9.808], [-2.6, 5.494, 9.783], [-0.385, 10.681, 9.797], [-5.525, 10.792, 9.788], [1.205, 3.133, 9.872], [-3.518, 9.978, 11.051], [-0.629, 3.916, 11.462], [1.063, 6.703, 11.617], [-3.479, 7.393, 11.738], [-1.587, 11.918, 11.799], [-1.276, 8.872, 11.997], [2.756, 3.916, 11.902], [1.145, 1.507, 12.02], [-1.422, 6.0, 13.05], [-3.746, 10.252, 13.601], [0.598, 7.829, 14.07], [-1.316, 3.067, 14.081], [-0.732, 10.533, 14.178], [3.757, 2.436, 14.063], [0.942, 4.474, 14.073], [-2.529, 8.157, 14.713], [1.09, 1.746, 15.074], [-1.374, 5.986, 15.802], [3.043, 3.652, 16.267], [-2.646, 10.972, 16.294], [1.54, 6.259, 16.338], [-4.999, 9.701, 16.355], [0.064, 8.884, 16.394], [-0.145, 3.875, 16.894], [-2.579, 8.156, 17.516], [1.037, 1.802, 17.983], [-0.649, 10.143, 18.661], [-0.242, 6.748, 18.606], [-2.215, 12.727, 18.61], [-2.562, 5.426, 18.551], [2.426, 4.737, 18.665], [-3.857, 10.254, 18.926], [-0.231, 3.949, 19.752], [-2.642, 8.32, 20.467]]}, "structure_relaxed_in_r2scan": {"lattice_angstrom": [[4.614, 2.664, 0.0], [-6.152, 10.655, 0.0], [2.07, 0.358, 35.714]], "species": ["Nb", "Nb", "Nb", "Nb", "Au", "Nb", "Au", "Nb", "Au", "Nb", "Nb", "Nb", "Nb", "Nb", "Nb", "Si", "Si", "Si", "Si", "Si", "Si", "Si", "Si", "C", "C", "C", "C", "C", "C", "C", "C", "Si", "Si", "Si", "Si", "Si", "Si", "Si", "Si", "C", "C", "C", "C", "C", "C", "C", "C", "Si", "Si", "Si", "Si", "Si", "Si", "Si", "Si", "C", "C", "C", "C", "C", "C", "C", "C", "Si", "Si", "Si", "Si", "Si", "Si", "Si", "Si", "C", "C", "C", "C", "C", "C", "C", "C", "Si", "Si", "Si", "Si", "Si", "Si", "Si", "Si", "C", "C", "C", "C", "C", "C", "C", "C", "Si", "Si", "Si", "Si", "Si", "Si", "Si", "Si", "C", "C", "C", "C", "C", "C", "C", "C", "Si", "Si", "Si", "Si", "Si", "Si", "Si", "Si", "C", "C", "C", "C", "C", "C", "C", "C", "Si", "Si", "Si", "Si", "Si", "Si", "Si", "Si", "C", "C", "C", "C", "C", "C", "C", "C", "Nb", "Si", "Si", "Si", "Si", "Si", "Si", "Si", "Si", "Nb", "Nb", "Nb", "Nb", "Nb", "Au", "Nb", "Au", "Nb", "Nb", "Nb", "Au", "Nb", "Nb", "Nb", "Au", "Nb", "Nb", "Nb", "Au", "Nb", "Nb", "Nb", "Au", "Nb", "Nb", "Nb", "Au", "Nb", "Nb", "Nb", "Au", "Nb"], "cartesian_positions_angstrom": [[-0.097, 2.279, -14.929], [2.231, 3.558, -14.864], [-0.276, 5.536, -14.847], [-3.251, 10.86, -14.756], [-1.622, 8.231, -14.841], [-3.295, 5.812, -14.583], [-5.927, 10.338, -14.252], [1.832, 6.292, -12.887], [0.248, 3.824, -12.66], [-3.315, 8.792, -12.632], [-1.44, 6.254, -12.438], [-0.123, 8.842, -12.413], [3.208, 3.62, -12.285], [1.613, 1.08, -12.334], [-1.63, 11.46, -12.232], [1.538, 7.929, -10.462], [0.072, 5.316, -10.418], [-1.594, 7.986, -10.419], [-1.506, 2.77, -10.405], [-0.001, 10.621, -10.372], [1.505, 2.735, -10.352], [-0.002, 0.02, -10.359], [-3.132, 10.593, -10.372], [-1.535, 6.193, -9.822], [-0.013, 8.839, -9.799], [1.551, 6.219, -9.716], [3.074, 3.608, -9.77], [-1.559, 11.518, -9.785], [1.536, 0.91, -9.758], [-3.105, 8.848, -9.727], [0.005, 3.59, -9.665], [-1.536, 6.202, -7.908], [-0.003, 8.86, -7.898], [1.543, 6.22, -7.85], [3.074, 3.578, -7.874], [-1.549, 11.539, -7.886], [1.535, 0.903, -7.866], [-3.087, 8.866, -7.853], [0.001, 3.57, -7.82], [-3.08, 7.087, -7.27], [-0.01, 7.098, -7.258], [-1.54, 9.761, -7.268], [-4.624, 9.77, -7.263], [3.077, 1.788, -7.263], [-1.543, 4.451, -7.228], [1.546, 4.45, -7.222], [0.002, 1.781, -7.236], [-3.075, 12.435, -5.357], [0.0, 1.776, -5.344], [-1.537, 9.765, -5.361], [-4.618, 9.768, -5.357], [-0.006, 7.102, -5.357], [-3.077, 7.095, -5.361], [1.543, 4.444, -5.338], [-1.541, 4.447, -5.342], [-1.54, 11.542, -4.729], [1.54, 0.888, -4.725], [-0.002, 8.878, -4.728], [-3.078, 8.877, -4.734], [1.535, 6.22, -4.718], [-1.54, 6.219, -4.72], [3.078, 3.551, -4.717], [-0.0, 3.554, -4.719], [-1.538, 11.543, -2.832], [1.538, 0.888, -2.832], [0.0, 8.879, -2.832], [-3.076, 8.879, -2.832], [1.538, 6.215, -2.832], [-1.538, 6.215, -2.832], [3.076, 3.552, -2.832], [0.0, 3.552, -2.832], [0.0, 10.655, -2.209], [-3.076, 10.655, -2.209], [-3.076, 5.327, -2.209], [-1.538, 7.991, -2.209], [-1.538, 2.664, -2.209], [0.0, 5.327, -2.209], [0.0, 0.0, -2.209], [1.538, 2.664, -2.209], [0.0, 10.655, -0.315], [-3.076, 10.655, -0.315], [-3.076, 5.327, -0.315], [-1.538, 7.991, -0.315], [-1.538, 2.664, -0.315], [0.0, 5.327, -0.315], [0.0, 0.0, -0.315], [1.538, 2.664, -0.315], [-1.538, 11.543, 0.315], [1.538, 0.888, 0.315], [0.0, 8.879, 0.315], [-3.076, 8.879, 0.315], [1.538, 6.215, 0.315], [-1.538, 6.215, 0.315], [3.076, 3.552, 0.315], [0.0, 3.552, 0.315], [-1.538, 11.543, 2.203], [1.538, 0.888, 2.203], [0.0, 8.879, 2.203], [-3.076, 8.879, 2.203], [1.538, 6.215, 2.203], [-1.538, 6.215, 2.203], [3.076, 3.552, 2.203], [0.0, 3.552, 2.203], [-3.076, 12.431, 2.826], [0.0, 1.776, 2.826], [-1.538, 9.767, 2.826], [-4.614, 9.767, 2.826], [0.0, 7.103, 2.826], [-3.076, 7.103, 2.826], [1.538, 4.44, 2.826], [-1.538, 4.44, 2.826], [-3.082, 12.429, 4.722], [-0.013, 1.775, 4.716], [-1.54, 9.758, 4.736], [-4.603, 9.765, 4.72], [-0.002, 7.117, 4.717], [-3.084, 7.111, 4.727], [1.532, 4.441, 4.727], [-1.537, 4.446, 4.713], [-1.528, 11.552, 5.32], [1.513, 0.896, 5.337], [0.001, 8.882, 5.389], [-3.076, 8.87, 5.389], [1.539, 6.229, 5.33], [-1.54, 6.225, 5.322], [3.067, 3.546, 5.374], [-0.007, 3.543, 5.36], [-1.538, 6.232, 7.19], [-1.547, 11.512, 7.19], [1.528, 6.242, 7.204], [-4.646, 11.511, 7.222], [-0.024, 3.548, 7.255], [3.045, 3.562, 7.271], [0.012, 8.877, 7.31], [-3.071, 8.898, 7.326], [0.002, 5.34, 7.768], [-3.084, 10.686, 7.75], [3.03, 5.331, 7.861], [-3.034, 5.337, 7.884], [-1.519, 7.972, 7.925], [-0.034, 10.666, 7.91], [-1.575, 13.286, 7.919], [1.51, 2.65, 7.929], [-3.184, 12.023, 9.527], [-0.047, 5.476, 9.629], [2.693, 5.316, 9.727], [-1.408, 7.533, 9.809], [-2.641, 5.464, 9.775], [-0.308, 10.733, 9.792], [-5.46, 10.727, 9.783], [1.211, 3.151, 9.891], [-3.501, 9.945, 11.038], [-0.639, 3.865, 11.47], [1.07, 6.647, 11.62], [-3.487, 7.339, 11.714], [-1.583, 11.881, 11.788], [-1.28, 8.805, 12.02], [2.827, 3.834, 11.817], [1.16, 1.466, 12.047], [-1.402, 5.981, 13.057], [-3.712, 10.212, 13.587], [0.616, 7.824, 14.015], [-1.246, 3.0, 14.048], [-0.703, 10.525, 14.188], [3.758, 2.417, 14.049], [0.976, 4.413, 14.0], [-2.5, 8.145, 14.686], [1.13, 1.697, 15.112], [-1.334, 5.986, 15.827], [3.086, 3.624, 16.24], [-2.598, 10.948, 16.301], [1.551, 6.24, 16.284], [-4.938, 9.67, 16.377], [0.113, 8.874, 16.383], [-0.126, 3.879, 16.854], [-2.544, 8.162, 17.5], [1.035, 1.818, 17.993], [-0.621, 10.117, 18.643], [-0.212, 6.744, 18.614], [-2.211, 12.734, 18.596], [-2.528, 5.42, 18.517], [2.468, 4.698, 18.602], [-3.87, 10.281, 18.901], [-0.239, 3.945, 19.698], [-2.586, 8.349, 20.43]]}}], "notes_on_the_results": {"notes": ["in its cell the two crystals have mixed, so the interface isn't abrupt: the barrier there is that of the mixed layer found, and not of the contact's own crystal and face, and the interface energy includes the heat of that reaction, as far as this thin cell and short search let it go", "the search could add or remove atoms at the chemical potentials given, as if from a reservoir, and the interface energy includes what that gained; had the two crystals been their only source, with pure elements left over, the same cells would give 1.95 J/m², or less if those elements reacted in turn"]}, "run_times": ["structure search with the learned potential PET-MAD (185 atoms): 809 s on 16 vCPUs (AMD EPYC).", "r²SCAN relaxation in our DFT code (185 atoms): 413 s on 16 vCPUs (Intel Xeon).", "r²SCAN single point in our DFT code (185 atoms): 416 s on 16 vCPUs (AMD EPYC)."]}